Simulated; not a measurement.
{"film": "amorphous In–Ga–Zn oxide (In:Ga:Zn = 1:4:1)", "defect": "one or two trapped holes", "method": "Plane-wave PAW DFT in our DFT code, at the one k-point (¼, ¼, ¼) and at the film's own fixed lattice. r²SCAN found the structures, with the middle of a smooth cutoff at 330 eV in the searches and then at 540 eV. HSE06, DD-PBE0 and HISS are single points at those structures, at 510 eV. DD-PBE0 has 1/ε∞ = 0.294 of exact exchange, by the film's calculated ε∞, and HISS is a double range-separated hybrid. An even number of electrons was relaxed without spin, and then tested for a lower magnetic state in r²SCAN, but not in the hybrids. \"HSE06, relaxed\" is no single point, but has each structure converged again in HSE06. At each charge DFT relaxed starting structures about the site. Where a first round of those gave a form of the wanted sort, with an even number of electrons, a learned potential proposed more. The lowest form of that sort was taken, which needn't be the lowest in the cell. Where hops were searched, it then settled, step by step, into any lower minimum that it reaches with its charge kept, either over less than 0.2 eV or, if that minimum is no hop away, by a way no higher than its lowest hop. The film wasn't annealed about it. No atom comes or goes, and charge 0 is the perfect film. At +2 two O are bonded, as a peroxide. The first starts lay within about 3.5 Å of the chosen O, and were followed wherever they relaxed to. At +1 one hole is trapped, within 4.2 Å of the chosen O, and may lie on other atoms. A single hole counts as trapped if two atoms have at least 0.45 of its spin in r²SCAN, by Hirshfeld's moments. r²SCAN tends to spread a hole, and to distort the film too little about it. It may find none where a hybrid would, and the hybrids' single points may bind one too weakly. That, or a missed form, would make the correlation energy U too low. So a hole was also relaxed in HSE06 directly, with the metals pushed back from one O near the defect, and the spin set there. It began from r²SCAN's lowest minimum, or from the form with no hole, and r²SCAN's starts may include its result. In \"HSE06, relaxed\", levels and comparisons between sites take the lower of the two forms, unless that hole went over 4.2 Å away. Where it's over 0.1 eV the lower, those comparisons leave out the other methods' values that involve this charge, as a film's means always do. They leave out those values in every method where HSE06's hole didn't stay at the defect, and r²SCAN's lies over 0.2 eV above one that spread or went elsewhere. A formation energy has the Fermi level at the same method's conduction edge and has Kumagai and Oba's correction for a charge's images. A level (q/q′) is the Fermi level at which those charges' lowest forms tie. Unless they say otherwise, levels are counted from the same method's conduction edge in the perfect cell, with its atoms at rest, so a positive one is in the band. The valence edge is that cell's highest filled level, and a level under it means that the holes would rather be in the band. Two charges' forms may lie at different places, and what is calculated from both then includes the energy of that move. A site that has no such form, as one that traps nothing, has no value. Two sites that lead to one form count once. Each quantity is over the sites that have it in all the methods shown, if there are at least four, and a method that lacks over a fifth of its sites isn't shown. Any groups are by the metals about the defect's anion, or for a level or a filling about the O that was taken out.", "film's_making": "The film is modelled by 8 cubic, periodic and stoichiometric cells of 174 atoms, with no surface and no hydrogen of their own. A learned potential cooled each from a melt, at 10 K/ps from 1,900 to 700 K, at no pressure. r²SCAN relaxed the cells to zero pressure, though a cube keeps a shear stress of about 1 GPa, and aged them: it put a vacancy (neutral, and +2) or a proton at each O, or a hydride beside each metal atom, relaxed, undid that and relaxed again, and kept any form that was over 0.04 eV lower with no O–O or metal–metal bond. A wider search can still find lower ones. A sputtered or ALD film isn't made so, and its structure may differ.", "known_errors": {"levels": "At 30 sites of ten such defects in three compositions, r²SCAN's search was repeated with up to twice the starts and other random shakes. Of their 55 forms, 51 kept their energy within 0.05 eV. The other four differed by 0.3 to 0.5 eV (20 to 35% of r²SCAN's mean gap), two each way, so a search can miss a lower form. In cells four times as large, relaxed again in r²SCAN at the lower cutoff and with no new search, 55 formation energies moved by 0.13 eV, and 39 levels by 0.12 (root mean squares; both about 9% of that gap). Those of charged added O, of two holes and of two trapped electrons moved by up to 0.5. One lone hole spread further there. At the same structures, 16 r²SCAN levels differed in VASP by 0.04 eV, and 47 formation energies by 0.08 (root mean squares; 3 and 6% of that gap). From each method's conduction edge, 27 two-electron levels of added O, and of N, F or Cl in an O's place, lay on average 0.60 eV higher in r²SCAN than in the RPA with G₀W₀'s edge, and 0.42 higher in HSE06 (20 and 14% of G₀W₀'s gap). DD-PBE0's and HISS's differed from the RPA's by 2 and 4% of it (root mean squares)."}, "lab_check": {"levels": "No energy or level of this defect in an amorphous film was compared with a measurement, so those and their trends with composition are unchecked. We found no sound measured energy of a peroxide of In, Ga or Zn. In crystals, the enthalpies of making Li₂O₂, SrO₂ and BaO₂ from their metals' oxides and O₂ were compared with measured ones, at 298 K and with r²SCAN's harmonic modes. HSE06's were too high by 0.29 eV for each added O (a root mean square; 49% of their size), which misses our bar of 0.2 eV, DD-PBE0's by 49%, HISS's by 41% and r²SCAN's by 27%. HSE06's changes between metals were off by 17% of the measured changes, within our bar of 50%. In crystalline β-Ga₂O₃ a spin resonance is put down to a hole that traps itself on one O, though that is disputed. r²SCAN's search found none there, which is a miss. HSE06's direct relaxation was added after that, and so doesn't count, but traps one, with its level 0.14 eV (3% of the gap) over the valence edge. HSE06's gap of amorphous InGaZnO₄ is 21% under measured ones, and DD-PBE0's and HISS's are 8 to 9% over."}, "density_g/cm³": 5.53, "sites": "8 in 8 cells, each an O that was chosen for having the largest share of its cell's highest filled level in r²SCAN", "of_which_are_in_a_lower_form_of_their_cell,_to_which_the_defect_led,_and_needn't_be_typical": 1, "mean_gap_eV": {"r²SCAN": 1.78, "HSE06": 2.94, "DD-PBE0": 4.08, "HISS": 3.89, "HSE06, relaxed": 2.98}, "sites_with_a_form_from_r²SCAN's_search,_by_charge": {"+2": 8, "+1": 7}, "the level (+2/0) from the conduction edge, in eV": {"sites": 8, "mean": {"r²SCAN": -1.8, "HSE06": -2.02, "DD-PBE0": -2.52, "HISS": -2.49, "HSE06, relaxed": -2.04}, "standard_deviation": {"r²SCAN": 0.23, "HSE06": 0.23, "DD-PBE0": 0.23, "HISS": 0.23, "HSE06, relaxed": 0.23}, "least": {"r²SCAN": -2.18, "HSE06": -2.36, "DD-PBE0": -2.84, "HISS": -2.85, "HSE06, relaxed": -2.37}, "most": {"r²SCAN": -1.46, "HSE06": -1.67, "DD-PBE0": -2.16, "HISS": -2.16, "HSE06, relaxed": -1.7}}, "the level (+2/0) over the valence edge, in eV": {"sites": 8, "mean": {"r²SCAN": -0.03, "HSE06": 0.92, "DD-PBE0": 1.57, "HISS": 1.4, "HSE06, relaxed": 0.93}, "standard_deviation": {"r²SCAN": 0.24, "HSE06": 0.25, "DD-PBE0": 0.25, "HISS": 0.27, "HSE06, relaxed": 0.23}, "least": {"r²SCAN": -0.34, "HSE06": 0.53, "DD-PBE0": 1.14, "HISS": 0.91, "HSE06, relaxed": 0.59}, "most": {"HSE06": 1.25, "DD-PBE0": 1.9, "HISS": 1.74, "HSE06, relaxed": 1.21}}, "the formation energy at charge +2, in eV": {"sites": 8, "mean": {"r²SCAN": 3.61, "HSE06": 4.04, "DD-PBE0": 5.03, "HISS": 4.98, "HSE06, relaxed": 4.09}, "least": {"DD-PBE0": 4.32, "HISS": 4.31}, "most": {"r²SCAN": 4.37, "HSE06": 4.72, "DD-PBE0": 5.67, "HISS": 5.69, "HSE06, relaxed": 4.74}}, "the level (+2/+1) from the conduction edge, in eV": {"sites": 7, "mean": {"HSE06, relaxed": -1.78}, "standard_deviation": {"HSE06, relaxed": 0.35}, "least": {"HSE06, relaxed": -2.3}, "most": {"HSE06, relaxed": -1.39}}, "the level (+1/0) from the conduction edge, in eV": {"sites": 7, "mean": {"HSE06, relaxed": -2.4}, "standard_deviation": {"HSE06, relaxed": 0.21}, "least": {"HSE06, relaxed": -2.58}, "most": {"HSE06, relaxed": -1.98}}, "the level (+2/+1) over the valence edge, in eV": {"sites": 7, "mean": {"HSE06, relaxed": 1.21}, "standard_deviation": {"HSE06, relaxed": 0.38}, "least": {"HSE06, relaxed": 0.61}, "most": {"HSE06, relaxed": 1.65}}, "the level (+1/0) over the valence edge, in eV": {"sites": 7, "mean": {"HSE06, relaxed": 0.58}, "standard_deviation": {"HSE06, relaxed": 0.18}, "least": {"HSE06, relaxed": 0.35}, "most": {"HSE06, relaxed": 0.92}}, "the correlation energy U, which is the second electron's level less the first's, in eV": {"sites": 7, "mean": {"HSE06, relaxed": -0.62}, "standard_deviation": {"HSE06, relaxed": 0.43}, "least": {"HSE06, relaxed": -1.1}, "most": {"HSE06, relaxed": -0.03}}, "the formation energy at charge +1, in eV": {"sites": 7, "mean": {"HSE06, relaxed": 2.4}, "standard_deviation": {"HSE06, relaxed": 0.21}, "least": {"HSE06, relaxed": 1.98}, "most": {"HSE06, relaxed": 2.58}}}